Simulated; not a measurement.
{"formula": "LaCu2F8", "space_group": "C2", "property": "relaxed structure and formation energy", "method": {"name": "r²SCAN", "program": "dft", "known_error": "On oxides and halides in our tests, it missed measured formation enthalpies by 0.07 eV per atom and volumes by 1% on average. Its competing phases and elements may have used any of our builds. Put on one zero, their energies agreed within 0.13 meV per atom in nine of ten, but about one magnetic run in fifty ended in another state."}, "notes": ["A learned potential took the relaxation's first steps, and DFT finished it. No distortion of lower symmetry was looked for, except any that an order of spins or orbitals brings, so the crystal may be unstable against one.", "The hull is built from a list of measured and predicted phases of these elements, in the same method. Most of those were relaxed by a learned potential and then loosely by DFT, which in a few left the potential's cell as it was.", "In our tests the cohesive energies of 22 transition metals missed by 0.4 eV per atom on average, and a compound carries its elements' errors in proportion.", "The states at the Fermi level are averaged over about 0.1 eV.", "A label such as F1 counts that element's sites, in the structure's order.", "The formation energy is relative to double hcp La, fcc Cu and F₂ molecules.", "Our list of phases has no other structure of this formula, so none was compared.", "Without a U, r²SCAN can turn an insulating oxide or halide with moments into a metal.", "r²SCAN can give a metal moments that are too large, or that the real one lacks, and can choose the wrong order."], "caution": "Some of these results are doubtful; see the notes after them.", "structure": {"cell": {"a": 11.664, "b": 4.696, "c": 5.449, "beta": 107.34}, "sites": [["La", "2a", 0, 0, 0], ["Cu", "4c", 0.245, 0.0725, 0.7406], ["F", "4c", 0.093, 0.2082, 0.7108], ["F", "4c", 0.0981, 0.4367, 0.1945], ["F", "4c", 0.1861, 0.9106, 0.3925], ["F", "4c", 0.1888, 0.7661, 0.9247]], "relaxed_in": "r²SCAN", "before_relaxation": {"source": "a calculated one from the Alexandria database", "space_group": "I222", "cell": {"a": 5.455, "b": 5.638, "c": 10.771}, "sites": [["La", "2a", 0, 0, 0], ["Cu", "4j", 0, 0.5, 0.2423], ["F", "8k", 0.1615, 0.326, 0.8769], ["F", "8k", 0.1832, 0.3482, 0.6378]]}}, "values": {"formation_energy_eV_per_atom": -2.689, "energy_above_hull_meV_per_atom": 55, "cohesive_energy_eV_per_atom": 4.39, "band_gap_eV": 0.0, "states_at_fermi_level_per_eV_per_atom": 0.17, "unenhanced_sommerfeld_coefficient_mJ_per_K2_per_mol_of_atoms": 0.4, "density_g_per_cm3": 4.87, "volume_Å3_per_atom": 12.95, "magnetic_order": "ferromagnetic", "kind_of_order_is_decided_in_this_method": false, "net_moment_μB_per_formula_unit": 3.0, "dimensions_of_bonding": 3, "is_polar": true, "nearest_neighbours_Å": {"Cu–F": 1.85, "La–F": 2.37}, "neighbours": {"La": "10 F (8 at 2.37 to 2.60 and 2 at 2.95 Å)", "Cu": "6 F at 1.85 to 2.01 Å [CuF₆ octahedron, angles 81 to 100°]", "F1": "1 Cu at 1.85 Å and 1 La at 2.37 Å", "F2": "1 Cu at 1.87 Å and 2 La at 2.43 and 2.95 Å", "F3": "2 Cu at 1.97 and 2.01 Å (126° apart) and 1 La at 2.59 Å", "F4": "2 Cu at 1.97 and 1.98 Å (135° apart) and 1 La at 2.60 Å"}, "shortest_distances_of_other_pairs_Å": {"La–Cu": 3.52, "Cu–Cu": 3.55}, "lowest_mixture_of_other_formulas": [{"formula": "CuF3", "space_group": "R-3c", "share_of_atoms": 0.364, "formation_energy_eV_per_atom": -1.662, "structure_is_from": "our own calculations"}, {"formula": "LaF3", "space_group": "P-3c1", "share_of_atoms": 0.364, "formation_energy_eV_per_atom": -4.508, "structure_is_from": "the Materials Project"}, {"formula": "CuF2", "space_group": "P2_1/c", "share_of_atoms": 0.273, "formation_energy_eV_per_atom": -1.833, "structure_is_from": "the Materials Project"}], "energy_above_that_mixture_meV_per_atom": 55}, "notes_on_the_results": {"notes": ["The crystal's relaxation began in space group I222 with 11 atoms in the primitive cell, and didn't keep that symmetry.", "Through its 10 F, La shares faces with 2 Cu, edges with 2 La and 2 Cu, and corners with 4 Cu. Through its 6 F, Cu shares a face with 1 La, an edge with 1 La, and corners with 2 La and 4 Cu (Cu–F–Cu 126 to 135°).", "The magnetic order is undecided, since the lowest states are too close to rank with confidence.", "Its Fermi level lies about 0.5 eV above a gap of about 0.4 eV, with 1 electron between them for every 11 atoms."]}, "run_times": {"relaxation_and_ground_state": ["The learned potential PET-MAD, first guess at the structure, which DFT may not use (11 atoms): 18 s on 4 vCPUs (AMD EPYC).", "r²SCAN single point, 24 runs: from 13 s (11 atoms, 64 k-points, spin-polarised) to 4.3 min (22 atoms, 384 k-points, spin-polarised) on 4 vCPUs, summing to 22 min.", "r²SCAN single point, 21 runs (spin-polarised): from 11 s (22 atoms, 100 k-points, light settings) to 82 s (22 atoms, 300 k-points) on 16 vCPUs (AMD EPYC), summing to 10 min.", "r²SCAN relaxation, 19 runs (spin-polarised): from 20 s (11 atoms, 600 k-points, 2 steps) to 3.2 min (22 atoms, 128 k-points, 14 steps) on 16 vCPUs, summing to 19 min.", "r²SCAN single point with band energies, 3 runs (11 atoms, 675 k-points, spin-polarised): from 2.6 min (bands at 468 k-points) to 3.7 min (bands at 30 k-points) on 4 vCPUs (Intel Xeon), summing to 9.2 min.", "Together these used 9.8 vCPU-hours."]}}